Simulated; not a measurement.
{"material": "amorphous Hf₃₂Te₆₈ oxide", "nominal_atomic_percent": {"Hf": 10.67, "O": 66.67, "Te": 22.67}, "how_its_cells_were_made": "The learned potential PET-MAD-S 1.6 cooled 6 melts of about 102 atoms (starting temperature 3900 to 4400 K) at 86 to 97 K/ps, with its pressure corrected to DFT's, to 45% of their starting temperature, and then to 300 K in a few ps. VASP, in r²SCAN+rVV10 without spin, then relaxed each glass's atoms and volume at 0 K. Springs kept the hot anions from pairing. So fast a quench leaves more disorder than a real glass has, and the composition may really crystallise or unmix.", "cell": "Number 4 of 6. One cell's values scatter about the glass's.", "atoms_in_the_cell": {"Hf": 10, "O": 66, "Te": 23}, "structure": {"method": "A learned potential's quench, last relaxed in r²SCAN+rVV10 by our DFT code.", "cubic_cell_side_angstrom": 11.498, "positions_angstrom": {"Hf": [[5.67, 5.32, 5.99], [8.67, 10.55, 6.47], [11.21, 1.81, 5.77], [7.82, 2.19, 11.35], [6.66, 9.63, 9.37], [10.74, 3.28, 9.96], [2.8, 6.62, 6.41], [4.89, 1.46, 9.93], [1.87, 1.46, 11.27], [11.07, 5.57, 4.28]], "O": [[6.18, 3.17, 5.6], [3.11, 8.64, 6.41], [7.68, 0.54, 1.04], [11.46, 3.49, 4.38], [0.64, 4.76, 10.2], [6.35, 5.32, 4.05], [7.4, 6.44, 6.39], [7.35, 3.68, 1.33], [7.24, 9.38, 0.01], [10.97, 7.57, 4.42], [8.72, 8.96, 9.43], [1.4, 9.86, 3.4], [6.76, 4.98, 10.53], [3.85, 7.01, 1.12], [9.15, 5.0, 3.73], [9.16, 3.72, 11.12], [3.93, 11.09, 5.9], [9.92, 8.8, 6.79], [0.75, 11.08, 10.92], [0.05, 4.96, 2.29], [5.32, 1.28, 7.9], [3.68, 2.04, 5.25], [4.0, 4.93, 2.83], [4.71, 6.69, 7.47], [2.1, 6.98, 10.57], [3.65, 4.57, 6.19], [5.58, 2.01, 0.28], [5.02, 9.84, 8.08], [2.11, 10.66, 8.22], [1.28, 0.36, 5.97], [1.57, 5.6, 5.02], [9.7, 10.56, 11.29], [1.42, 2.94, 6.38], [6.74, 7.32, 9.13], [3.25, 2.49, 10.19], [0.51, 1.59, 9.56], [2.21, 5.78, 8.2], [10.12, 0.3, 6.61], [2.96, 2.57, 1.36], [2.56, 9.42, 0.47], [1.11, 7.57, 1.73], [0.27, 2.75, 0.3], [9.53, 9.03, 1.96], [1.54, 0.41, 1.59], [7.8, 11.31, 8.4], [6.16, 11.34, 10.43], [3.46, 11.49, 10.52], [9.83, 4.95, 8.87], [6.48, 6.24, 1.49], [7.09, 10.16, 2.66], [4.41, 6.69, 5.02], [10.44, 5.34, 6.23], [8.94, 9.95, 4.57], [9.76, 2.63, 2.3], [7.39, 9.0, 7.28], [11.29, 8.46, 11.04], [0.89, 7.53, 6.77], [6.9, 2.25, 9.61], [7.12, 0.34, 6.02], [9.24, 2.53, 5.19], [5.27, 2.44, 2.87], [6.08, 4.62, 8.01], [0.01, 0.86, 3.87], [4.89, 9.05, 10.5], [10.49, 2.82, 7.66], [9.59, 1.43, 10.31]], "Te": [[0.75, 9.42, 1.06], [6.25, 10.77, 0.89], [3.15, 9.62, 10.1], [8.45, 3.28, 3.62], [0.17, 3.06, 2.32], [9.3, 8.69, 11.31], [7.18, 1.5, 7.67], [2.22, 6.25, 0.9], [0.81, 6.36, 9.25], [4.78, 9.42, 6.27], [10.75, 11.47, 9.77], [8.31, 7.4, 7.75], [4.6, 3.44, 1.36], [5.42, 1.72, 4.67], [2.69, 0.56, 7.18], [5.19, 6.46, 3.03], [8.94, 10.59, 2.82], [9.3, 4.24, 7.2], [5.39, 5.89, 9.18], [0.03, 8.8, 5.72], [1.76, 0.17, 3.47], [2.42, 3.74, 4.99], [7.84, 5.34, 0.51]]}}, "density": {"method": "The volume that VASP's r²SCAN+rVV10 gave after the learned potential's quench.", "known_error": "It was 4% from the measured density (root mean square) in 45 oxide glasses and dense films.", "g_per_cm3": 6.31}, "thermal_conductivity": {"method": "Calculated by the harmonic theory of Allen and Feldman, in r²SCAN+rVV10 without spin, by our plane-wave PAW DFT code. That relaxed the cell's atoms again at its volume, to 0.003 eV/Å, and found its force constants by perturbation theory, at 500 eV and Γ. They were interpolated to 4×4×4 wavevectors, with the long-ranged forces of the Born charges. A mode's diffusivity sums its couplings to the others by the heat flux, and we gave that sum's delta function a Gaussian's standard deviation of 0.99 meV, which is four spacings of the lower half of the modes. The modes have Bose–Einstein statistics, and the structure is frozen at every temperature. Anharmonicity, the long free paths of sound waves, any electrons' heat and a film's interfaces are left out.", "known_error": "It usually reads low, and it failed its check on films. For about 55 bulk oxide glasses at room temperature, it gave a median 0.8 of the measured value, and 0.65 to 1.1 for eight in ten. About a quarter of those were measured as diffusivities, which we multiplied by our own heat capacities. For 19 oxide and nitride films the median was 0.8 too, but that range was 0.5 to 1.6, and it predicted the changes between one laboratory's films no better than assuming none. In–Zn and In–Ga–Zn oxides read 0.45 to 0.75, and no oxide of Hf or Zr could be checked. Other temperatures are nearly unchecked, and the cold values can be much lower still, as Si₃N₄'s was at 100 K.", "at_300_k_w_per_m_k": 0.493, "along_x_y_and_z_at_300_k_w_per_m_k": [0.498, 0.447, 0.534], "by_temperature_w_per_m_k": {"100 K": 0.269, "150 K": 0.353, "200 K": 0.414, "250 K": 0.46, "300 K": 0.493, "400 K": 0.535, "500 K": 0.559, "600 K": 0.574}}, "dielectric_response": {"method": "Perturbation theory in r²SCAN+rVV10 by our DFT code, on a shifted 2×2×2 mesh, with the ions' part from the harmonic modes at Γ. One soft mode can dominate that part in a cell.", "known_error": "These weren't themselves checked against measurements. In 356 oxide cells both constants were a median 2% above those of a method in VASP, whose static constant erred by about 25% against measured oxides. That one was 1.6 to 1.8 times too high for five of nine films with much La or Zr, and only 0.4 to 0.6 of the four highest measured constants, those of Nb₂O₅, SrTa₂O₆, LaLuO₃ and a bismuth borate.", "electronic_dielectric_constant": 4.32, "static_dielectric_constant": 15.9, "mean_born_charges_e": {"Hf": 5.14, "O": -2.21, "Te": 4.1}}, "run_times": ["r²SCAN+rVV10 relaxation, perturbation theory with a field and Allen–Feldman sums in our DFT code (99 atoms): 881 s on 16 vCPUs (AMD EPYC)."]}